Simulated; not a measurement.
{"formula": "WFe4Pt", "space_group": "F-43m", "property": "optical response and colour of a metal", "method": {"name": "r²SCAN", "program": "dft", "known_error": "In our tests on 21 metals, its reflectance near 633 nm missed the measured one by 4 percentage points in the median, but by 19 to 28 in copper, TiN and AuAl₂, and in an earlier test by 38 in VN."}, "notes": ["The spectrum is that of independent particles, without local fields or spin–orbit coupling. The free electrons' damping isn't calculated, but taken as 0.1 eV. The transitions between bands are smeared by 0.1 eV, and their lifetimes, which would smooth peaks and dips, are left out.", "A reflectance is a flat surface's at normal incidence, and the colour is that of its mirror reflection in daylight. They and ε are means over polarisations. The film is free-standing and has that mean ε, and the sunlight is AM1.5G. The sphere is far smaller than the wavelength, and a value for a range is a mean over photon energy.", "These are the figures of the magnetic order that is given, and can change much with that order. The plasma energy and colour can be far off if the moments are false.", "The lowest plasmon is taken as the first energy at which ε₁ rises through zero with an ε₂ under 2, or under 5 if that zero is sharp. The strongest peak of energy loss can lie far higher. Over 8 eV ε₁ often grazes zero, so the plasmon can be many eV wide, and another zero could have counted. Its energy hasn't been tested against measurement.", "The remaining notes are on the crystal's structure and ground state.", "r²SCAN puts the magnetic metals Cr, Fe and Co too low in energy beside many of their compounds, so one that has been made can seem unstable, most of all where that element is among its competing phases.", "The magnetic orders were compared without spin–orbit coupling, which is strong on W, and can change which is lowest.", "r²SCAN can give a metal moments that are too large, or that the real one lacks, and can choose the wrong order."], "values": {"unscreened_plasma_energy_of_free_electrons_eV": 3.59, "lowest_plasmon_eV": 17.15, "interband_onset_eV": null, "reflectance_percent": {"450 nm": 55, "550 nm": 58, "633 nm": 59, "650 nm": 59}, "permittivity_at_633_nm": {"ε1": 1.5, "ε2": 29}, "interband_ε2": {"0.5 eV": 53, "0.75 eV": 68, "1 eV": 59, "1.25 eV": 42, "1.5 eV": 33, "2 eV": 29, "3 eV": 20, "5 eV": 13}, "colour_CIELAB": {"L*": 81, "a*": -1, "b*": 2, "C*": 2}, "sunlight_absorbed_by_an_opaque_piece_percent": 38, "daylight_through_a_10_nm_film_percent": 15, "absorption_of_a_small_sphere_in_water_um2_per_um3": {"400 to 700 nm": 11, "700 to 1350 nm": 3.7}, "mean_interband_ε2_from_800_to_2500_nm": 53}, "structure": {"cell": {"a": 6.724}, "sites": [["W", "4a", 0, 0, 0], ["Fe", "16e", 0.6258, 0.6258, 0.6258], ["Pt", "4c", 0.25, 0.25, 0.25]], "relaxed_in": "r²SCAN", "starting_structure": "a calculated one from the Alexandria database"}, "ground_state": {"method": "r²SCAN", "program": "dft", "energy_above_hull_meV_per_atom": 148, "magnetic_order": "ferrimagnetic"}, "notes_on_the_results": {"notes": ["The mean ε₁ first rises through zero at 0.42 eV, but with an ε₂ of 68 that is too damped to count as a plasmon. The lowest zero that is sharp, or has little loss, is the plasmon at 17.15 eV.", "Up to 8 eV, the mean ε₂ of the transitions between bands has a local peak of 70 at 0.8 eV. It is already over 1 at 0.3 eV, the lowest energy that is looked at, so no onset is given. A clear window, in which it stays under 1 just above the plasmon, is looked for only where the plasmon lies under 5 eV.", "The absorption of a small sphere of it in water has no strong, clear peak between 0.5 and 5 eV, but rises to 41 μm² per μm³ by 5 eV. The sphere's plasmon needs ε₁ near −3.5 and a small ε₂."]}, "run_times": {"this_property": ["r²SCAN single point with independent-particle optics (6 atoms, 11×11×11 k-mesh, 108 bands, k·p interpolation between the k-points, spin-polarised): 97 s on 4 vCPUs (AMD EPYC)."]}}